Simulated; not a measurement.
{"formula": "MnTiCl6", "space_group": "P-31m", "property": "magnetic ground state among collinear orders", "method": {"name": "r²SCAN+U+rVV10 (U = 1.7 eV on Mn and 1.4 eV on Ti)", "program": "dft", "known_error": "On oxides and halides with a U in our tests, it told rightly whether a magnet has a net moment or is an antiferromagnet in 158 of 184, missed measured ordered moments by 0.3 μB on average, and gave an order to 10 of 11 that really have none. Its competing phases and elements may have used any of our builds. Put on one zero, their energies agreed within 0.13 meV per atom in nine of ten, but about one magnetic run in fifty ended in another state."}, "notes": ["The moments are spins alone, and a site's is that within a sphere whose radius is about 0.4 of its atom's shortest bond.", "In our tests on five chlorides and bromides, the gap in r²SCAN with a U was up to 1.5 eV too narrow."], "caution": "Some of these results are doubtful; see the notes after them.", "values": {"magnetic_order": "antiferromagnetic", "kind_of_order_is_decided_in_this_method": true, "net_moment_μB_per_formula_unit": 0.0, "site_moments_μB": {"Mn": [4.45, -4.45]}, "list_of_orders": [{"order": "the ground state's order (spins opposed in none of the Mn–Mn pairs at 6.13 Å and all at 6.16 Å)", "energy_meV_per_magnetic_atom": -1.8}, {"order": "spins opposed in 2/3 of the Mn–Mn pairs at 6.13 Å and all at 6.16 Å", "energy_meV_per_magnetic_atom": -1.7}, {"order": "spins opposed in 2/3 of the Mn–Mn pairs at 6.13 Å and none at 6.16 Å", "energy_meV_per_magnetic_atom": -0.1}, {"order": "parallel spins", "energy_meV_per_magnetic_atom": 0}]}, "structure": {"cell": {"a": 6.132, "c": 6.161}, "sites": [["Mn", "1a", 0, 0, 0], ["Ti", "1b", 0, 0, 0.5], ["Cl", "6k", 0.3083, 0, 0.2712]], "relaxed_in": "r²SCAN+U+rVV10 (U = 1.7 eV on Mn and 1.4 eV on Ti)", "starting_structure": "a calculated one from the Alexandria database"}, "ground_state": {"method": "r²SCAN+U+rVV10", "program": "dft", "energy_above_hull_meV_per_atom": 62}, "notes_on_the_results": {"notes": ["By their coarse meshes of k-points, the list's energies can be several meV off.", "The crystal's relaxation began in space group C2/m with 8 atoms in the primitive cell, and ended within 0.03 Å of the higher symmetry of space group P-31m.", "Spins are parallel out to 6.13 Å, and opposed in all of the Mn–Mn pairs at 6.16 Å and in all at 8.69 Å. The spins form alternating (001) layers, 6.2 Å apart. With its spins parallel, the net moment is 5.00 μB per formula unit, which counts the spin outside the spheres too.", "This is the lowest state found from eight collinear starts. The list's distances and energies, per Mn, are from rougher runs with fewer k-points, on the structure relaxed from parallel spins. With the two compared states relaxed and with the full k-points, this state lies 1.8 meV per Mn below parallel spins."]}}